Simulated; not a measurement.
{"formula": "Y2Rh2O7", "space_group": "Fd-3m", "property": "plasma frequency and Fermi velocity", "method": {"name": "r²SCAN", "program": "The DFT code and BoltzTraP2 26.3.1", "known_error": "In our tests on 28 metals, its plasma frequencies missed the measured ones by 13% in the median and were mostly too high, most of all in the magnets Fe and FeSn, at 1.7 and 2.6 times the measured."}, "notes": ["BoltzTraP2 interpolated the bands from 84 irreducible k-points. The sums over the Fermi surface are at 300 K, without spin–orbit coupling. The plasma frequency is Drude's, unscreened. All electrons are taken to have one mean free path λ, which isn't calculated. Correlations that make electrons heavier are left out.", "These are the figures of the magnetic order that is given, and can change much with that order.", "The remaining notes are on the crystal's structure and ground state.", "Without a U, r²SCAN can turn an insulating oxide or halide with moments into a metal.", "r²SCAN can give a metal moments that are too large, or that the real one lacks, and can choose the wrong order."], "caution": "The crystal's structure or ground state is in some doubt; see the notes after the results.", "structure": {"origin_choice": 2, "cell": {"a": 10.116}, "sites": [["Y", "16c", 0, 0, 0], ["Rh", "16d", 0.5, 0.5, 0.5], ["O", "8a", 0.125, 0.125, 0.125], ["O", "48f", 0.4145, 0.125, 0.125]], "relaxed_in": "r²SCAN", "starting_structure": "a calculated one from the Alexandria database"}, "values": {"plasma_frequency_eV": 1.5, "rms_fermi_velocity_1e5_m_per_s": 1.93, "resistivity_times_mean_free_path_1e-16_ohm_m2": 43.9, "spin_polarisation_of_current_percent": -100}, "ground_state": {"method": "r²SCAN", "program": "dft", "energy_above_hull_meV_per_atom": 0, "magnetic_order": "ferromagnetic"}, "notes_on_the_results": {"notes": ["The mean plasma frequency is 0.01 eV for the majority spin and 1.50 eV for the minority spin, which add in squares. In these sums the two spins have 0.00 and 0.27 states per eV and atom. With one relaxation time, the current's spin polarisation is 100%, in favour of the minority spin.", "The remaining notes are on the crystal's structure and ground state.", "The Rh ions lie on a symmetry axis and, by a rough count from the net moment, may have their d level partly filled, and no run started from a Jahn–Teller distortion that alternates from ion to ion. So r²SCAN could have missed a gap that needs such a distortion, or an order of the orbitals or charges.", "The ground state leaves out spin–orbit coupling, which is strong on Rh, and can change or remove the moments, and with them the order and any gap."]}, "run_times": {"this_property": ["r²SCAN single point with band energies, 5 runs (22 atoms, 8×8×8 k-mesh, spin-polarised): from 12 s (bands at 20 k-points) to 79 s (bands at 320 k-points) on 16 vCPUs, summing to 3.1 min.", "BoltzTraP2, band interpolation and Boltzmann transport, 3 runs (22 atoms, 13 bands): from 6 s (20 irreducible k-points) to 7 s (84 irreducible k-points) on 4 vCPUs (AMD EPYC), summing to 20 s.", "Together these used 52 vCPU-minutes."]}}